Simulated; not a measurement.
{"formula": "Hg2BeTe3", "space_group": "Cmc2_1", "property": "surface energy and band edges", "of": {"face": "(1 1 0)", "terminations": ["HgBeTe, with Te at 0.21 Å beneath it as cut", "Te, with Hg at 0.16 Å beneath it as cut"]}, "method": {"name": "r²SCAN+rVV10 on a slab, with HSE06 for the band edges that are marked so", "program": "dft", "known_error": "In our tests on ten faces, ionisation energies were on average 0.4 eV off in HSE06 and 0.8 in r²SCAN, and up to 1.1 and 1.7 too low (MgO), and seven faces' affinities 0.3 and 0.4 eV off on average, and up to 0.9 and 1.2; the surface energy is untested."}, "notes": ["The cut breaks 5.5 Hg–Te (2.82 Å) and 1.8 Be–Te (2.43 Å) bonds per nm², for the two new faces together.", "The slab's two sides differ, so its energy and stress are their means, and any pair of numbers is in the order of the terminations.", "The slab is bare and stoichiometric. A learned potential (PET-OMat) chose its cut and starting positions, from which r²SCAN+rVV10 relaxed it, with its middle held. A reconstruction may have been missed.", "The remaining notes are on the crystal's structure and ground state.", "Without spin–orbit coupling, a narrow gap in r²SCAN+rVV10 of a compound of Sb, Te, Hg or Tl can be too wide as well as too narrow.", "With spin–orbit coupling a gap in r²SCAN+rVV10 is usually too narrow, so it needn't be nearer the real one than the gap without."], "structure": {"cell": {"a": 13.102, "b": 7.596, "c": 7.195}, "sites": [["Hg", "8b", 0.1584, 0.1696, 0], ["Be", "4a", 0, 0.3459, 0.494], ["Te", "4a", 0, 0.3686, 0.8377], ["Te", "8b", 0.1506, 0.1866, 0.391]], "relaxed_in": "r²SCAN+rVV10", "starting_structure": "a calculated one from the Open Quantum Materials Database", "slab": {"atoms": 36, "thickness_A": 19.7, "surface_cell": {"a": 7.19, "b": 7.57, "gamma": 90.0}}}, "values": {"mean_surface_energy_J_per_m2": 0.3, "ionisation_energy_eV": [5.12, 5.0], "electron_affinity_eV": [4.31, 4.19], "ionisation_energy_hse06_eV": [5.33, 5.2], "electron_affinity_hse06_eV": [4.11, 3.98], "mean_tensile_surface_stress_averaged_over_directions_N_per_m": 0.3, "outer_atoms_move_out_from_slab_middle_A": [{"Hg": -0.58, "Te": 0.21, "Be": -0.6}, {"Te": 0.22}]}, "ground_state": {"method": "r²SCAN+rVV10", "program": "dft", "energy_above_hull_meV_per_atom": 13, "magnetic_order": "none"}, "notes_on_the_results": {"notes": ["The values leave out spin–orbit coupling, which takes the crystal's gap from 0.81 to 0.56 eV, and can move both band edges.", "Another cut of this face gives 0.32 J/m²."]}, "run_times": {"this_property": ["The learned potential PET-OMat, first guess at the structure, which DFT may not use (12 atoms): 10 s on 4 vCPUs (AMD EPYC).", "The learned potential PET-OMat, screening and relaxations of candidate slabs, 3 runs (at most 128 atoms): from 80 s (1 face) to 6.6 min (12 faces) on 16 vCPUs (AMD EPYC), summing to 9.4 min.", "r²SCAN+rVV10 relaxation in a fixed cell, 8 runs (cell with vacuum): from 45 s (24 atoms, 12 k-points, 6 steps) to 2.1 min (60 atoms, 8 k-points, 6 steps) on 16 vCPUs, summing to 9.1 min.", "r²SCAN+rVV10 single point, 12 runs (cell with vacuum): from 16 s (24 atoms, 9 k-points) to 1.7 min (60 atoms, 12 k-points) on 16 vCPUs, summing to 7.2 min.", "r²SCAN+rVV10 single point, 4 runs: from 36 s (12 atoms, 108 k-points) to 50 s (24 atoms, 9 k-points, cell with vacuum) on 4 vCPUs (AMD EPYC), summing to 3.0 min.", "r²SCAN+rVV10 single point with band energies, 4 runs (cell with vacuum): from 61 s (36 atoms, 16 k-points, bands at 16 k-points) to 2.4 min (60 atoms, 12 k-points, bands at 14 k-points) on 16 vCPUs (AMD EPYC), summing to 6.1 min.", "r²SCAN+rVV10 single point with band energies, 2 runs (12 atoms, bands at 1 k-point): 21 s (48 k-points) and 23 s (64 k-points) on 4 vCPUs (AMD EPYC).", "HSE06 single point with band energies (12 atoms, 48 k-points, bands at 1 k-point): 55 s on 16 vCPUs (AMD EPYC).", "HSE06 single point, 4 runs (cell with vacuum): from 10 min (24 atoms, 9 k-points) to 26 min (36 atoms, 6 k-points) on 16 vCPUs, summing to 61 min.", "Together these used 25 vCPU-hours.", "These runs were for 4 cuts of its faces together."]}}